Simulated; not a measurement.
{"formula": "Zr4Cu2O", "space_group": "Fd-3m", "property": "electron–phonon coupling and superconductivity", "method": {"name": "An attempt at harmonic phonons and their coupling to the electrons by linear response in r²SCAN, without spin–orbit coupling, and then at the isotropic Eliashberg equations, with an assumed μ* of 0.13, the conventional value (arXiv:cond-mat/9604124), which we take at the phonons' root mean square energy", "program": "dft", "known_error": "In our tests on 39 superconductors it gave 0.3 to 5.5 times the measured transition temperature, and typically 1.3 times, on 20 its λ was typically 1.5 times the value inferred from experiment, and a few metals that hardly superconduct, or don't, got transitions of up to 12 K."}, "notes": ["The DFT code relaxed the crystal again in r²SCAN, where its volume is the same. Linear response gave its harmonic phonons and their coupling to the electrons, on a mesh that stands for a supercell 12 Å wide. The electrons' smearing of 0.4 eV, with which the phonons were calculated, can hide a weak charge-density wave. For the sums over the Fermi surface, the phonons and their coupling were interpolated onto a much denser mesh."], "caution": "Some of these results are doubtful; see the notes after them.", "structure": {"origin_choice": 2, "cell": {"a": 12.271}, "sites": [["Zr", "16c", 0, 0, 0], ["Zr", "48f", 0.4424, 0.125, 0.125], ["Cu", "32e", 0.2083, 0.2083, 0.2083], ["O", "16d", 0.5, 0.5, 0.5]], "relaxed_in": "r²SCAN", "starting_structure": "a guess, made by putting other elements into another crystal's structure, and relaxing or resizing it with learned potentials"}, "values": {"electron_phonon_coupling_lambda": null, "superconducting_temperature_K": null}, "ground_state": {"method": "r²SCAN", "program": "dft", "energy_above_hull_meV_per_atom": 0, "magnetic_order": "ferromagnetic", "kind_of_order_is_decided_in_this_method": false}, "notes_on_the_results": {"notes": ["No value is given. The ground state has moments, which a run in PBEsol didn't keep, and this calculation is of the crystal without them.", "The run for the linear response has 2.5 times as many states at the Fermi level as the ground state's, so its coupling could be that of another state. Relaxed again, its volume is the same. The run's numbers follow all the same. They may be far off.", "Coupling: λ = 1.19, with 1.46 states per eV per atom at r²SCAN's Fermi level. The density of states is averaged over much less than 0.1 eV, and a mean over that range differs from it. The phonons that couple have a logarithmic mean of 13.2 meV and a root mean square of 17.2 meV, so λ⟨ω²⟩ = 354 meV². That product goes inversely as the mass of the atoms that move, so it weighs light atoms most, and compares the strength of scattering only between crystals of like masses. The highest phonon is 52.4 meV.", "Phonons under 13.0 meV give half of λ. By wavevector, the 47% of the zone that couples most strongly gives half. The three lowest of the 84 branches give 12%. By the atoms that move, Zr gives 0.75, Cu gives 0.40 and O gives 0.04.", "Transition: the isotropic Eliashberg equations give 12.1 K with an assumed repulsion of μ* = 0.13 at the phonons' root mean square energy, 14.1 K with 0.10 and 10.3 K with 0.16. McMillan's formula gives 12.0 K, and Allen and Dynes's 13.0 K.", "The anisotropic equations, which let the gap vary over the Fermi surface as it can in a clean crystal, and follow the density of states away from the Fermi level, give 13.7 K. At a quarter of that temperature, the middle 90% of the states at the Fermi level have gaps of 2.19 to 2.81 meV, a spread of 25% of their mean.", "The coupling makes the electrons 1 + λ = 2.19 times as heavy, and with that their heat capacity over the temperature is γ = 52.86 mJ/(mol K²) per formula unit. The bands alone give a plasma energy of E = 2.1 eV and a Fermi speed of v = 0.14 × 10⁶ m/s, in the mean over directions. Without defects, the London penetration depth is then ħc√(1 + λ)/E = 142 nm. Mitrović's fit gives a superconducting gap of Δ = 2.1 meV for the isotropic transition, and so a coherence length of ħv/(πΔ(1 + λ)) = 6.14 nm.", "With an eighth of the points on the mesh for the Fermi surface, λ comes out 3% higher, and the transition 0.5 K higher. The full mesh's density of states is within 3% of the converged one. The phonons' own mesh wasn't refined. At q = (0.5, 0.5, 0.5) in the reciprocal axes of the cell that is given, where a distortion would double the primitive cell, the phonons are merely interpolated, so an instability there could be missed.", "The Fermi level lies on a narrow peak, where the density of states is 71% above its mean over about 0.2 eV either way. The smeared phonons don't feel that peak, and scattering would wash it out, so λ may be too high. Spin fluctuations are left out, and if they are strong here they would lower the transition, or remove it.", "The remaining notes are on the crystal's structure and ground state.", "The magnetic order is undecided, since a rougher run with opposed spins, which are slight within the atomic spheres, ended near or below parallel spins and wasn't followed up. DFT often gives a metal weak moments that the real one lacks, so this one's may not be real."]}, "run_times": {"this_property": ["r²SCAN single point (28 atoms, 3×3×3 k-mesh): 10 s on 4 vCPUs (AMD EPYC).", "r²SCAN single point (28 atoms, 6×6×6 k-mesh): 13 s on 16 vCPUs (AMD EPYC).", "r²SCAN relaxation (28 atoms, 5×5×5 k-mesh, 4 steps): 17 s on 16 vCPUs (AMD EPYC).", "r²SCAN DFPT electron–phonon coupling with its ground state, Boltzmann resistivity and Eliashberg equations (28 atoms, 108 k-points, 4-point q-mesh, 2,048-point fine k- and q-mesh): 2.3 h on 60 vCPUs (Intel Xeon).", "Together these used 137 vCPU-hours."]}}